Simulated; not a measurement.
{"formula": "BaCa5Te6", "space_group": "C2/m", "property": "lattice thermal conductivity", "of": {"temperature_K": 600}, "method": {"name": "the phonons' Boltzmann equation with three-phonon, four-phonon and isotope scattering, and wave-like tunnelling between branches, on forces from r²SCAN+rVV10", "program": "The DFT code, phono3py 4.13 and FourPhonon 1.3, with our own scripts for the force constants", "known_error": "In our test of r²SCAN near 300 K on 7 crystals with such strongly damped phonons, it was typically a factor of 1.4 from the measured value, and mostly too low."}, "notes": ["Ba and Ca are ordered here on sites with like surroundings, over which a real sample may mix them at random. The conductivity is the ordered model's. Scattering by disorder is left out, so the disordered alloy's may be several times lower, above all where it mixes unlike masses.", "The conductivity is a mean over directions, for the perfect lattice as it is at 0 K, whether or not that survives to this temperature.", "The force constants were fitted to the forces in 118 randomly displaced supercells, with Born charges found by perturbation theory with r²SCAN.", "The strongest bonds set the cubic forces' share, which says little of a loosely held atom.", "The carriers' medians are weighted by the heat that each mode carries, and that of the free path needn't be the product of the other two. These medians follow whichever modes still carry the heat, so more scattering can raise them.", "Branches are counted from the lowest at each wavevector.", "The phonons' mesh has 810 wavevectors, and a listed mode's share of the heat is that of all its equivalent wavevectors together. The modes nearest Γ also stand for the longer waves that the mesh misses, so their shares, and those of the lowest frequencies, depend on the mesh.", "Tunnelling between branches is in the conductivity, and is left out of the shares of the heat and of the medians.", "An element's sites are numbered in the order in which the structure lists them.", "Wavevectors q are in the reciprocal axes of the conventional cell. After ≡ comes the shortest equivalent one.", "The values leave out spin–orbit coupling.", "The remaining notes are on the crystal's structure and ground state.", "The gap in r²SCAN+rVV10 is typically 20 to 30% too narrow, by our tests.", "With spin–orbit coupling a gap in r²SCAN+rVV10 is usually too narrow, so it needn't be nearer the real one than the gap without."], "caution": "Some of these results are doubtful; see the notes after them.", "values": {"conductivity_W_per_m_K": 2.1, "conductivity_by_axis_W_per_m_K": {"a": 2.2, "b": 2.0, "c": 2.3}, "principal_conductivities_W_per_m_K": [1.9, 2.0, 2.4], "isotopically_pure_conductivity_W_per_m_K": 2.1, "conductivity_in_100_nm_grains_W_per_m_K": 1.5, "conductivity_by_axis_within_one_100_nm_grain_W_per_m_K": {"a": 1.6, "b": 1.3, "c": 1.6}, "frequency_below_which_heat_is_carried_in_100_nm_grains_cm-1": {"50%": 47, "90%": 94}, "percent_of_heat_by_the_lowest_three_branches_in_100_nm_grains": 65, "lattice_thermal_diffusivity_mm2_per_s": 1.7, "isochoric_heat_capacity_MJ_per_m3_K": 1.22, "heat_carriers": {"median_free_path_nm": 23, "median_speed_km_per_s": 1.9, "median_lifetime_ps": 11, "percent_of_heat_capacity_that_carries_half_the_heat": 1.3}, "frequency_below_which_heat_is_carried_cm-1": {"50%": 38, "90%": 80}, "percent_of_heat_by_frequency_cm-1": {"0 to 20": 27, "20 to 40": 28, "40 to 60": 24, "60 to 80": 12, "80 to 100": 5, "100 to 120": 3, "over 120": 2}, "percent_of_heat_by_branch": {"1": 39, "2": 18, "3": 18, "4": 2, "5": 3, "6": 3, "7 to 36": 16}, "modes_that_carry_the_most_heat": [{"branch": 1, "at": "q = (0, 1/5, 0)", "equivalent_wavevectors": 2, "frequency_cm-1": 10, "speed_km_per_s": 2.0, "lifetime_ps": 500, "percent_of_heat": 5.0}, {"branch": 1, "at": "q = (1/9, 0, −1/9)", "equivalent_wavevectors": 2, "frequency_cm-1": 11, "speed_km_per_s": 1.9, "lifetime_ps": 330, "percent_of_heat": 3.0}, {"branch": 2, "at": "q = (1/9, 0, −1/9)", "equivalent_wavevectors": 2, "frequency_cm-1": 11, "speed_km_per_s": 1.9, "lifetime_ps": 320, "percent_of_heat": 2.9}, {"branch": 3, "at": "q = (0, 0, 1/9)", "equivalent_wavevectors": 2, "frequency_cm-1": 19, "speed_km_per_s": 3.7, "lifetime_ps": 78, "percent_of_heat": 2.6}, {"branch": 3, "at": "q = (1/9, 0, 0)", "equivalent_wavevectors": 2, "frequency_cm-1": 18, "speed_km_per_s": 3.7, "lifetime_ps": 70, "percent_of_heat": 2.3}, {"branch": 1, "at": "q = (0, 1/5, 1/9)", "equivalent_wavevectors": 4, "frequency_cm-1": 14, "speed_km_per_s": 2.0, "lifetime_ps": 120, "percent_of_heat": 2.0}, {"branch": 1, "at": "q = (1/9, 1/5, 1/9)", "equivalent_wavevectors": 4, "frequency_cm-1": 19, "speed_km_per_s": 1.8, "lifetime_ps": 170, "percent_of_heat": 2.0}, {"branch": 1, "at": "q = (1/9, 1/5, 0)", "equivalent_wavevectors": 4, "frequency_cm-1": 14, "speed_km_per_s": 2.0, "lifetime_ps": 100, "percent_of_heat": 1.8}], "heat_capacity_weighted_anharmonic_linewidth_percent_of_frequency": 4.1, "that_linewidth_without_four_phonon_scattering_percent": 2.4, "cubic_forces_at_classical_thermal_displacements_percent_of_harmonic": 28, "four_phonon_percent_of_heat_carrying_phonons_scattering": 14, "tunnelling_percent_of_conductivity": 11}, "structure": {"cell": {"a": 7.926, "b": 13.724, "c": 7.918, "beta": 109.57}, "sites": [["Ba", "2a", 0, 0, 0], ["Ca", "2d", 0, 0.5, 0.5], ["Ca", "4g", 0, 0.3323, 0], ["Ca", "4h", 0, 0.1632, 0.5], ["Te", "4i", 0.2622, 0, 0.7416], ["Te", "8j", 0.2391, 0.3257, 0.7414]], "relaxed_in": "r²SCAN+rVV10", "starting_structure": "a calculated one from the Alexandria database"}, "ground_state": {"method": "r²SCAN+rVV10", "program": "dft", "energy_above_hull_meV_per_atom": 25, "magnetic_order": "none"}, "notes_on_the_results": {"notes": ["The direction of the lowest principal value lies 29° from the normal to b and c.", "The conductivity would be 17% higher without four-phonon scattering, and unchanged in the relaxation-time approximation.", "Our own correction for the longest sound waves, which phono3py's mesh samples poorly, gives 10% of the conductivity.", "The grains' walls are taken to scatter every phonon. The conductivity in grains includes 0.24 W/(m K) of tunnelling, which was calculated again with the walls' scattering added to the modes' widths. The values by axis within one grain include tunnelling.", "Tunnelling isn't calculated again for the mean values without four-phonon scattering and with one isotope of each element, but is held at 0.24 W/(m K).", "By the fitted force constants, the lowest optical mode at Γ is 66 cm⁻¹, with 61% of its kinetic energy on Te (36% on Te2 and 25% on Te1) and 33% on Ba; and the lowest mode of the waves that double the cell, at the zone-boundary point q = (1, 0, 0) ≡ (0, 1, 0), is 42 cm⁻¹, with 58% of its kinetic energy on Te (44% on Te1 and 14% on Te2), 30% on Ba and 12% on Ca. A mode can be low because its atoms are heavy, so these shares needn't show which atom is held most loosely.", "At 600 K its phonons are strongly damped. Heat then also shifts their frequencies, which is left out, and can change the value by a third or more.", "A separate calculation of its harmonic spectrum, by frozen waves, found no imaginary mode at its own wavevectors."]}, "run_times": {"this_property": ["Drawing of randomly displaced supercells: 2 s on 4 vCPUs (AMD EPYC).", "r²SCAN+rVV10 single point, 122 runs: from 8 s (36 atoms, 4 k-points) to 37 s (60 atoms, 9 k-points) on 16 vCPUs, summing to 32 min.", "r²SCAN DFPT permittivity and Born charges with their ground state (12 atoms, 36 k-points, further k-points of its own for the field's response): 49 s on 16 vCPUs (AMD EPYC).", "phono3py and FourPhonon, phonon Boltzmann transport with three-phonon scattering and randomly sampled four-phonon processes, after a fit of force constants to given forces (12 atoms, 810 three-phonon q-points): 6.3 min on 16 vCPUs (AMD EPYC).", "Together these used 11 vCPU-hours."]}}